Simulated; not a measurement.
{"formula": "Pb3SnTe4", "space_group": "Pmn2_1", "property": "Bader charges", "method": {"name": "r²SCAN+rVV10, with Bader's analysis of the density", "program": "our DFT code", "known_error": "In our tests on over 100 crystals, our DFT code's and VASP's mean charges of an element differed by 0.01 e in the median, and by about 0.3 e at most, in perchlorates, where our DFT code's match a calculation with all the electrons."}, "notes": ["A Bader charge is not an oxidation state: in a salt it's usually smaller, and in an alloy it also counts how the atoms share the space.", "Our own script averages the atoms' charges, and gives any maximum of the density on a bond between two like atoms of a non-metal or metalloid to those atoms.", "The values leave out spin–orbit coupling.", "The remaining notes are on the crystal's structure and ground state.", "The ground state's two gaps alone don't show whether spin–orbit coupling has inverted the bands.", "Without spin–orbit coupling, the gap in r²SCAN+rVV10 of a compound of Pb, Bi or Po can be far wider than the real one, as it is in PbTe and Bi₂Te₃.", "With spin–orbit coupling a gap in r²SCAN+rVV10 is usually too narrow, unless the bands are inverted, so it needn't be nearer the real one than the gap without."], "caution": "The crystal's structure or ground state is in some doubt; see the notes after the results.", "structure": {"cell": {"a": 8.939, "b": 10.896, "c": 6.515}, "sites": [["Pb", "2a", 0, 0.1804, 0], ["Pb", "4b", 0.2262, 0.6602, 0.0023], ["Sn", "2a", 0, 0.8448, 0.514], ["Te", "2a", 0, 0.1789, 0.4941], ["Te", "2a", 0, 0.8781, 0.9784], ["Te", "4b", 0.2256, 0.6465, 0.493]], "relaxed_in": "r²SCAN+rVV10", "starting_structure": "a calculated one from the Alexandria database"}, "values": {"mean_charges_e": {"Pb": 0.72, "Sn": 0.66, "Te": -0.7}, "mean_basin_volumes_Å3": {"Pb": 31.9, "Sn": 33.1, "Te": 46.3}}, "ground_state": {"method": "r²SCAN+rVV10", "program": "our DFT code", "energy_above_hull_meV_per_atom": 155, "magnetic_order": "none"}, "notes_on_the_results": {"notes": ["The remaining notes are on the crystal's structure and ground state.", "Another structure of this formula, one from the Materials Project in space group P4/mmm, lies 151 meV per atom below the crystal."]}, "run_times": {"this_property": ["Our DFT code, r²SCAN+rVV10 single point with Bader charges (16 atoms, 72 k-points): 29 s on 16 vCPUs (AMD EPYC)."]}}